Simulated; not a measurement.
{"formula": "AgAu3Ga", "space_group": "P2_1/m", "property": "plasma frequency and Fermi velocity", "method": {"name": "r²SCAN", "program": "The DFT code and BoltzTraP2 26.3.1", "known_error": "In our tests on 28 metals, its plasma frequencies missed the measured ones by 13% in the median and were mostly too high, most of all in the magnets Fe and FeSn, at 1.7 and 2.6 times the measured."}, "notes": ["BoltzTraP2 interpolated the bands from 6490 irreducible k-points. The sums over the Fermi surface are at 300 K, without spin–orbit coupling. The plasma frequency is Drude's, unscreened. All electrons are taken to have one mean free path λ, which isn't calculated. Correlations that make electrons heavier are left out."], "caution": "The crystal's structure or ground state is in some doubt; see the notes after the results.", "structure": {"cell": {"a": 6.982, "b": 2.979, "c": 8.758, "beta": 106.55}, "sites": [["Ag", "2e", 0.0537, 0.25, 0.151], ["Au", "2e", 0.2172, 0.25, 0.724], ["Au", "2e", 0.6549, 0.25, -0.0409], ["Au", "2e", 0.7787, 0.25, 0.5572], ["Ga", "2e", 0.4599, 0.25, 0.308]], "relaxed_in": "r²SCAN", "starting_structure": "a calculated one from the Alexandria database"}, "values": {"plasma_frequency_eV": 6.93, "rms_fermi_velocity_1e5_m_per_s": 10.3, "resistivity_times_mean_free_path_1e-16_ohm_m2": 11.1, "lowest_plasma_frequency_eV": 6.5, "highest_plasma_frequency_eV": 7.47, "resistivity_times_mean_free_path_along_best_axis_1e-16_ohm_m2": 9.28, "resistivity_times_mean_free_path_along_worst_axis_1e-16_ohm_m2": 13.1}, "ground_state": {"method": "r²SCAN", "program": "dft", "energy_above_hull_meV_per_atom": 67, "magnetic_order": "none"}, "notes_on_the_results": {"notes": ["The plasma frequency is 7.47 eV along b, 6.79 at 7° from the normal to the ab plane and 6.50 at 7° from a, with a root mean square of 6.93. On their own k-mesh, these sums have 0.30 states per eV and atom at the Fermi level.", "The resistivity times λ is 9.28 × 10⁻¹⁶ Ω m² along b, 11.6 at 4° from c and 13.1 at 4° from the normal to the bc plane, with a harmonic mean of 11.1.", "The remaining notes are on the crystal's structure and ground state.", "The crystal's relaxation moved far from the starting structure.", "Started from a learned potential's guess instead, DFT relaxes the crystal into another form, with space group P2_1/m and 18.08 Å³ per atom, which is 22 meV per atom lower, and which the energy above the hull doesn't count."]}, "run_times": {"this_property": ["r²SCAN single point with band energies, 18 runs (10 atoms, 270 k-points): from 12 s (bands at 126 k-points) to 55 s (bands at 812 k-points) on 16 vCPUs, summing to 8.8 min.", "BoltzTraP2, band interpolation and Boltzmann transport, 4 runs (10 atoms, 6 bands): from 20 s (330 irreducible k-points) to 55 s (2,341 irreducible k-points) on 4 vCPUs (AMD EPYC), summing to 2.0 min.", "BoltzTraP2, band interpolation and Boltzmann transport (10 atoms, 6 bands, 6,490 irreducible k-points): 2.2 min on 32 vCPUs (AMD EPYC).", "Together these used 3.7 vCPU-hours."]}}